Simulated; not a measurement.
{"material": "amorphous Si₁₂Ge₇Se₆₈S₁₃", "family": "selector and phase-change alloys", "design": {"base": "Se", "second": "Ge", "second_percent": 7, "third": "S", "third_percent": 13, "fourth": "Si", "fourth_percent": 12}, "nominal_atomic_percent": {"Ge": 7.0, "S": 13.0, "Se": 68.0, "Si": 12.0}, "method": "One cell of this glass, which learned potentials quenched from the melt and DFT then relaxed. One cell's values scatter about the glass's. The melts were cooled under a load, which was chosen to bring six trial glasses near their measured densities. So fast a quench leaves more disorder than a real glass has, and the composition may really crystallise or unmix. VASP then calculated the cells in r²SCAN+rVV10 at one k-point, without spin. A cell counts as relaxed if no force is over 0.15 eV/Å. A learned potential proposes how the ions follow a strain or a field, and directions in which it slides are pinned. That can leave one cell's modulus a fifth too high. The moduli are Voigt's averages, an upper bound. Neighbours are counted within 0.4 Å of the sum of their covalent radii but not across four-membered rings, and their means are over the atoms. The mean bond length averages each kind of bond's median. The formation energy is from the elements' crystals and molecules, whose runs had their own cutoff and k-meshes, with no correction. The electrons' responses are plain r²SCAN's. The spectrum is of independent electrons on a finer mesh, with the empty bands raised by HSE06's shift. Tauc's line is fitted where α is 100,000 to 400,000 per cm. The index is at 1550 nm, from that spectrum alone. The index leaves out the defects' absorption, below the Tauc gap or under 0.25 eV in r²SCAN. A nearly gapless cell's index can be a fifth from the others'.", "check_against_measurements": {"summary": "Against measurements on chalcogenide films and glasses, this method's mean error, and its root-mean-square error in a change, were: density 3% low and 4% (32 cases, and 1 with no value); Young's modulus 14% low and 20% (32 cases); index 7% high and 11% (18 cases); dielectric constant κ 4% high and 24% (8 cases, and 2 with no value); Tauc gap 22% low and 29% (27 cases). Over amorphous materials of all sorts, they were 1% high and 2% for 50 bond lengths, and 1% high and 13% for 53 coordination numbers. Between like materials the Tauc gap did no better than predicting no change. There were too few cases to judge dielectric constant κ. No formation energy or thermal conductivity was compared.", "properties": {"density": {"bar": "met", "least_change_taken_as_resolved": "10%"}, "Young's modulus": {"bar": "missed, with an error in a change of 20%, against a bar of 13% and 44% for predicting no change", "least_change_taken_as_resolved": "22%"}, "refractive index": {"bar": "missed, with an error in a change of 11%, against a bar of 3.5% and 22% for predicting no change", "least_change_taken_as_resolved": "13%"}, "mean bond length": {"bar": "missed, with an error in a change of 2.7% among films, against a bar of 2% and 22% for predicting no change", "least_change_taken_as_resolved": "4%"}, "mean coordination number": {"bar": "missed, with an error in a change of 13% (15% among films), against a bar of 10% and 69% for predicting no change", "least_change_taken_as_resolved": "17%"}}, "failed": {"Tauc gap, between like materials": "an error in a change of 29%, against a bar of 9% and 24% for predicting no change"}}, "atoms_in_the_cell": {"Ge": 7, "S": 13, "Se": 68, "Si": 12}, "density_g_per_cm3": 3.598, "youngs_modulus_gpa": 12.178, "mean_coordination": 2.38, "mean_bond_length_angstrom": 2.308, "formation_energy_ev_per_atom": -0.172, "static_dielectric_constant": 6.511, "refractive_index": 2.298, "tauc_gap_ev": 1.799, "bulk_modulus_gpa": 8.82, "shear_modulus_gpa": 4.795, "electronic_dielectric_constant": 5.293, "hse06_gap_between_levels_at_gamma_ev": 2.029, "failures": [], "structure_from_the_learned_potential": {"cubic_cell_side_angstrom": 14.575, "positions_angstrom": {"Ge": [[3.622, 13.708, 7.343], [10.294, 5.449, 13.08], [10.905, 1.348, 8.727], [1.685, 6.023, 5.56], [4.374, 9.418, 1.673], [11.404, 9.567, 5.22], [7.362, 5.345, 11.189]], "S": [[12.473, 11.436, 0.85], [13.225, 5.698, 10.908], [6.562, 4.791, 6.019], [2.058, 3.991, 4.733], [3.758, 9.931, 14.174], [0.96, 5.898, 7.651], [4.284, 10.113, 10.344], [9.76, 5.849, 4.863], [8.88, 6.651, 1.33], [3.464, 7.38, 5.727], [10.876, 13.458, 13.208], [9.21, 6.553, 11.475], [13.439, 8.095, 13.134]], "Se": [[4.305, 13.679, 9.609], [3.634, 2.454, 7.742], [12.092, 2.635, 5.741], [10.097, 12.19, 11.489], [1.008, 0.884, 5.496], [3.016, 10.258, 3.418], [8.092, 0.262, 10.701], [10.989, 1.201, 4.258], [6.561, 10.322, 1.544], [9.087, 11.979, 4.128], [1.245, 13.963, 7.283], [1.927, 2.493, 11.101], [10.156, 2.538, 2.499], [13.199, 11.139, 4.817], [10.575, 3.308, 7.409], [0.152, 12.625, 10.831], [8.284, 13.294, 1.104], [13.453, 0.008, 10.962], [14.103, 0.146, 1.153], [7.539, 3.899, 9.331], [5.988, 12.314, 12.665], [7.792, 13.67, 5.004], [12.757, 1.586, 14.498], [3.221, 5.59, 13.4], [7.73, 0.336, 8.383], [6.878, 4.249, 13.25], [11.578, 10.402, 11.895], [14.129, 10.051, 1.507], [12.078, 3.289, 1.403], [0.653, 7.212, 3.78], [6.138, 14.165, 0.722], [9.408, 10.551, 6.045], [9.307, 0.09, 13.989], [13.251, 0.942, 8.771], [7.88, 7.372, 7.775], [5.001, 1.415, 12.803], [7.046, 9.027, 12.638], [2.031, 6.922, 11.805], [9.044, 3.609, 13.932], [14.395, 9.18, 9.74], [1.768, 5.817, 0.634], [0.432, 9.441, 14.033], [9.815, 14.041, 7.767], [0.344, 10.286, 6.193], [12.091, 8.055, 6.905], [4.31, 11.455, 6.84], [5.976, 4.089, 2.894], [10.858, 6.988, 0.247], [12.132, 11.544, 8.366], [3.128, 0.058, 13.04], [4.649, 0.929, 6.168], [12.553, 13.205, 2.105], [10.981, 8.768, 3.036], [4.231, 3.014, 11.134], [4.129, 7.118, 2.174], [7.276, 11.218, 9.308], [9.914, 1.788, 10.87], [1.662, 1.888, 13.334], [5.53, 13.374, 4.206], [7.152, 2.097, 3.601], [3.628, 1.486, 2.32], [4.843, 3.146, 1.091], [14.528, 4.709, 14.11], [5.596, 6.915, 10.762], [0.148, 3.81, 7.799], [7.237, 7.914, 4.075], [4.527, 5.904, 8.902], [12.046, 4.181, 12.013]], "Si": [[14.505, 6.341, 12.519], [6.217, 10.562, 11.189], [6.587, 5.501, 8.021], [5.019, 11.605, 8.978], [2.789, 8.024, 3.811], [5.827, 10.461, 13.97], [1.767, 2.805, 6.483], [7.883, 6.456, 5.697], [5.67, 0.559, 2.737], [9.29, 7.282, 3.322], [13.391, 9.734, 7.774], [13.138, 11.025, 10.334]]}}, "structure_relaxed_by_dft": {"cubic_cell_side_angstrom": 14.52, "positions_angstrom": {"Ge": [[3.647, 13.567, 7.301], [10.235, 5.258, 13.03], [10.864, 1.359, 8.675], [1.632, 5.977, 5.553], [4.458, 9.378, 1.688], [11.342, 9.47, 5.169], [7.32, 5.078, 11.068]], "S": [[12.353, 11.546, 1.049], [13.132, 5.888, 11.074], [6.335, 4.868, 5.876], [2.033, 3.933, 4.736], [3.887, 9.776, 14.097], [0.925, 5.821, 7.654], [4.432, 9.947, 10.273], [9.602, 5.734, 4.734], [8.761, 6.703, 1.21], [3.366, 7.398, 5.786], [11.018, 13.42, 13.058], [9.191, 6.263, 11.338], [13.501, 8.406, 13.128]], "Se": [[4.305, 13.51, 9.576], [3.637, 2.383, 7.713], [12.049, 2.575, 5.726], [10.057, 12.193, 11.425], [0.958, 0.789, 5.529], [2.99, 10.224, 3.351], [8.12, 0.3, 10.779], [10.855, 1.172, 4.286], [6.628, 10.345, 1.554], [9.139, 12.007, 4.088], [1.271, 13.832, 7.321], [2.068, 3.164, 10.89], [10.103, 2.516, 2.487], [13.116, 11.101, 4.856], [10.525, 3.32, 7.373], [0.03, 12.498, 10.812], [8.471, 13.233, 1.109], [13.37, 0.005, 10.845], [14.113, 0.243, 1.464], [7.427, 3.791, 9.089], [6.061, 12.221, 12.583], [7.738, 13.581, 5.059], [12.932, 1.694, 0.089], [3.31, 5.766, 13.399], [7.646, 0.32, 8.489], [6.827, 3.731, 12.972], [11.379, 10.287, 11.907], [13.998, 10.141, 1.692], [12.071, 3.351, 1.521], [0.663, 7.153, 3.703], [6.376, 14.185, 0.632], [9.379, 10.523, 5.973], [9.552, 0.127, 13.994], [13.213, 0.851, 8.625], [7.805, 7.318, 7.692], [4.476, 1.137, 12.738], [7.204, 8.95, 12.601], [2.085, 7.16, 11.9], [9.01, 3.468, 13.957], [14.227, 9.028, 9.738], [1.924, 6.013, 0.746], [0.461, 9.736, 14.152], [9.715, 13.992, 7.766], [0.284, 10.167, 6.214], [11.945, 7.955, 6.871], [4.414, 11.326, 6.767], [5.817, 3.988, 2.787], [10.732, 6.955, 0.141], [11.95, 11.413, 8.391], [2.372, 0.225, 12.532], [4.641, 0.877, 6.13], [12.419, 13.324, 2.302], [11.003, 8.637, 2.981], [4.428, 2.921, 11.121], [4.257, 7.094, 2.293], [7.381, 11.144, 9.231], [9.917, 1.872, 10.835], [1.309, 2.354, 12.915], [5.554, 13.229, 4.116], [7.048, 2.082, 3.607], [3.642, 1.283, 2.121], [4.801, 3.018, 0.934], [14.514, 5.0, 14.246], [5.672, 6.807, 10.745], [0.105, 3.741, 7.791], [7.246, 8.001, 4.021], [4.453, 5.902, 8.926], [12.175, 4.163, 12.096]], "Si": [[14.499, 6.576, 12.613], [6.346, 10.461, 11.124], [6.455, 5.484, 7.911], [5.101, 11.465, 8.915], [2.789, 7.998, 3.829], [5.935, 10.38, 13.903], [1.743, 2.73, 6.479], [7.768, 6.439, 5.589], [5.713, 0.475, 2.651], [9.232, 7.232, 3.227], [13.243, 9.63, 7.778], [12.961, 10.873, 10.359]]}}, "run_times": ["melt and quench on a learned NEP in LAMMPS, and an anneal on PET-MAD-S 1.6, 6 runs (100 atoms): 1,399 to 1,495 s each on 4 vCPUs (AMD EPYC).", "r²SCAN+rVV10 relaxation in VASP, 6 runs (100 atoms): 438 to 1,115 s each on 16 vCPUs (AMD EPYC, Intel Xeon).", "r²SCAN response to a field in VASP, 4 runs (100 atoms): 1,103 to 2,213 s each on 16 vCPUs (AMD EPYC, Intel Xeon).", "r²SCAN+rVV10 force constants in VASP, 4 runs (100 atoms): 539 to 843 s each on 16 vCPUs (AMD EPYC, Intel Xeon).", "r²SCAN+rVV10 elastic constants in VASP, with no result: 1,137 s on 16 vCPUs (AMD EPYC).", "HSE06 levels in VASP, 4 runs (100 atoms): 191 to 354 s each on 16 vCPUs (AMD EPYC, Intel Xeon).", "r²SCAN optical spectrum in VASP, 4 runs (100 atoms): 413 to 1,045 s each on 16 vCPUs (AMD EPYC, Intel Xeon).", "r²SCAN+rVV10 elastic constants in VASP, 5 runs (100 atoms): 1,081 to 2,140 s each on 16 vCPUs (AMD EPYC, Intel Xeon)."]}